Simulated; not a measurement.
{"formula": "RbK3As2O5", "space_group": "Cm", "property": "electric field gradients and quadrupole couplings", "method": {"name": "r²SCAN", "program": "dft", "known_error": "In our tests on 74 crystals, 83 quadrupole couplings of various elements lay typically 10% from the measured ones, and within 25% four times in five, though small ones can be far off."}, "notes": ["The gradients are for atoms at rest. Vzz is the tensor's principal value of largest size. A coupling is the size of eQVzz/h, for the isotope's tabulated quadrupole moment Q (Stone, IAEA, INDC(NDS)-0833, 2021). A site's number counts its element's sites in the structure's order.", "The remaining notes are on the crystal's structure and ground state.", "The gap in r²SCAN is typically 20 to 30% too narrow, by our tests."], "structure": {"cell": {"a": 9.362, "b": 6.345, "c": 7.441, "beta": 99.36}, "sites": [["Rb", "2a", 0, 0, 0], ["K", "2a", 0.0037, 0, 0.5081], ["K", "2a", 0.3313, 0, 0.3548], ["K", "2a", 0.6614, 0, 0.6481], ["As", "2a", 0.3669, 0, 0.8371], ["As", "2a", 0.6591, 0, 0.1976], ["O", "2a", 0.5588, 0, 0.9627], ["O", "4b", 0.0869, 0.2868, 0.2973], ["O", "4b", 0.3825, 0.2124, 0.6959]], "relaxed_in": "r²SCAN", "starting_structure": "a calculated one from the Open Quantum Materials Database"}, "values": {"sites": {"Rb": {"Vzz_1e21_V_per_m2": 7.99, "asymmetry": 0.06, "isotope": "87Rb", "quadrupole_coupling_size_MHz": 25.8, "highest_NQR_line_MHz": 12.9}, "K1": {"Vzz_1e21_V_per_m2": 5.44, "asymmetry": 0.0, "isotope": "39K", "quadrupole_coupling_size_MHz": 7.94, "highest_NQR_line_MHz": 3.97}, "K2": {"Vzz_1e21_V_per_m2": -1.46, "asymmetry": 0.27, "isotope": "39K", "quadrupole_coupling_size_MHz": 2.12, "highest_NQR_line_MHz": 1.07}, "K3": {"Vzz_1e21_V_per_m2": -1.03, "asymmetry": 0.7, "isotope": "39K", "quadrupole_coupling_size_MHz": 1.5, "highest_NQR_line_MHz": 0.811}, "As1": {"Vzz_1e21_V_per_m2": -26.0, "asymmetry": 0.71, "Vzz_axis": "at 56° to its shortest bond (to O)", "isotope": "75As", "quadrupole_coupling_size_MHz": 195, "highest_NQR_line_MHz": 105}, "As2": {"Vzz_1e21_V_per_m2": -25.6, "asymmetry": 0.69, "Vzz_axis": "at 57° to its shortest bond (to O)", "isotope": "75As", "quadrupole_coupling_size_MHz": 193, "highest_NQR_line_MHz": 104}, "O1": {"Vzz_1e21_V_per_m2": 12.3, "asymmetry": 0.31, "isotope": "17O", "quadrupole_coupling_size_MHz": 7.64, "highest_NQR_line_MHz": 2.25}, "O2": {"Vzz_1e21_V_per_m2": 9.22, "asymmetry": 0.18, "isotope": "17O", "quadrupole_coupling_size_MHz": 5.71, "highest_NQR_line_MHz": 1.7}, "O3": {"Vzz_1e21_V_per_m2": 9.48, "asymmetry": 0.25, "isotope": "17O", "quadrupole_coupling_size_MHz": 5.87, "highest_NQR_line_MHz": 1.74}}}, "ground_state": {"method": "r²SCAN", "program": "dft", "energy_above_hull_meV_per_atom": 27, "magnetic_order": "none"}, "notes_on_the_results": {"notes": ["By Löwdin's projections, As1's p orbital along the axis of Vzz holds 1.07 electrons, and the two across it 0.66 each on average; As2's p orbital along the axis of Vzz holds 1.09 electrons, and the two across it 0.65 each on average. These counts move charge from anions to cations, so they compare only between sites with like neighbours, and to about 0.03 electron. In our tests such counts followed large changes of a gradient, but not always those of about 10%."]}, "run_times": {"this_property": ["r²SCAN single point with electric field gradients (11 atoms, 192 k-points): 39 s on 4 vCPUs (Intel Xeon).", "r²SCAN single point (11 atoms, 192 k-points): 23 s on 4 vCPUs (AMD EPYC).", "Together these used 4.1 vCPU-minutes."]}}